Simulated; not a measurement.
{"formula": "Rb2TcCl2F4", "space_group": "C2/m", "property": "band gap", "method": {"name": "HSE06, without phonons or spin–orbit coupling", "program": "dft", "known_error": "In our one test on a magnet of a 4d or 5d metal HSE06's gap was about 2 eV wider than the measured one, and in 44 magnetic insulators of 3d metals it missed by 0.7 eV on average."}, "notes": ["Whether the gap is direct is judged in the zone of the magnetic cell, which is twice as large as the crystal's primitive cell and folds its bands.", "Excitations within a partly filled d shell can absorb light far below this gap.", "The remaining notes are on the crystal's structure and ground state.", "r²SCAN can choose the wrong magnetic order, or give one to a crystal that really has none."], "values": {"band_gap_eV": 3.89, "gap_type": "indirect, but nearly direct", "least_direct_gap_eV": 3.91}, "structure": {"cell": {"a": 11.886, "b": 6.275, "c": 5.114, "beta": 92.88}, "sites": [["Rb", "4i", 0.3632, 0, 0.3296], ["Tc", "2a", 0, 0, 0], ["Cl", "4i", 0.1793, 0, 0.8146], ["F", "8j", 0.0529, 0.2267, 0.2342]], "relaxed_in": "r²SCAN", "starting_structure": "a calculated one from the Alexandria database"}, "ground_state": {"method": "r²SCAN", "program": "dft", "energy_above_hull_meV_per_atom": 46, "band_gap_eV": 2.31, "magnetic_order": "antiferromagnetic"}, "run_times": {"this_property": ["HSE06 single point with band energies (18 atoms, 24 k-points, bands at 4 k-points, spin-polarised): 59 s on 16 vCPUs (Intel Xeon)."]}}